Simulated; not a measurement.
{"formula": "YFe2Al3", "space_group": "Cmcm", "property": "relaxed structure and formation energy", "method": {"name": "r²SCAN", "program": "dft", "known_error": "On magnetic metals in our tests, it missed measured formation enthalpies by 0.08 eV per atom and volumes by 2% on average. Its competing phases and elements may have used any of our builds. Put on one zero, their energies agreed within 0.13 meV per atom in nine of ten, but about one magnetic run in fifty ended in another state."}, "notes": ["A learned potential took the relaxation's first steps, and DFT finished it. No distortion of lower symmetry was looked for, except any that an order of spins or orbitals brings, so the crystal may be unstable against one.", "The hull is built from a list of measured and predicted phases of these elements, in the same method. Most of those were relaxed by a learned potential and then loosely by DFT, which in a few left the potential's cell as it was.", "In our tests the cohesive energies of 22 transition metals missed by 0.4 eV per atom on average, and a compound carries its elements' errors in proportion.", "The states at the Fermi level are averaged over about 0.1 eV.", "A label such as Al1 counts that element's sites, in the structure's order.", "The formation energy is relative to hcp Y (ferromagnetic in r²SCAN, unlike the real metal; the moments lower that metal by about 40 meV per Y atom), ferromagnetic bcc Fe and fcc Al.", "r²SCAN puts the magnetic metals Cr, Fe and Co too low in energy beside many of their compounds, so one that has been made can seem unstable, most of all where that element is among its competing phases. In our tests, the formation energies of CoSb, Co₂P, Zr₂Co, HfCo₂, FeGe, FeSi and Cr₃Si lay about 0.1 to 0.2 eV per atom above measured ones, but those of Pt's alloys with Cr or Fe (CrPt₃, FePt, FePt₃ and Fe₃Pt) lay about as far below.", "r²SCAN can give a metal moments that are too large, or that the real one lacks, and can choose the wrong order."], "caution": "Some of these results are doubtful; see the notes after them.", "structure": {"cell": {"a": 9.643, "b": 8.248, "c": 5.047}, "sites": [["Y", "4c", 0, 0.1613, 0.25], ["Fe", "8e", 0.2786, 0, 0], ["Al", "4c", 0, 0.5413, 0.25], ["Al", "8g", 0.1945, 0.7662, 0.25]], "relaxed_in": "r²SCAN", "before_relaxation": {"source": "a calculated one from the Alexandria database", "space_group": "Cmcm", "cell": {"a": 9.504, "b": 8.12, "c": 5.136}, "sites": [["Y", "4c", 0, 0.1502, 0.25], ["Fe", "8e", 0.2787, 0, 0], ["Al", "4c", 0, 0.5326, 0.25], ["Al", "8g", 0.1904, 0.7689, 0.25]]}}, "values": {"formation_energy_eV_per_atom": -0.309, "energy_above_hull_meV_per_atom": 95, "cohesive_energy_eV_per_atom": 4.35, "band_gap_eV": 0.0, "states_at_fermi_level_per_eV_per_atom": 0.37, "unenhanced_sommerfeld_coefficient_mJ_per_K2_per_mol_of_atoms": 0.86, "density_g_per_cm3": 4.66, "volume_Å3_per_atom": 16.73, "magnetic_order": "ferromagnetic", "kind_of_order_is_decided_in_this_method": false, "net_moment_μB_per_formula_unit": 3.75, "dimensions_of_bonding": 3, "is_polar": false, "nearest_neighbours_Å": {"Fe–Al": 2.44, "Y–Al": 3.07}, "neighbours": {"Y": "11 Al at 3.07 to 3.76 Å, 4 Fe at 3.25 Å and 2 Y at 3.67 Å [4 more Fe at 3.74 Å]", "Fe": "6 Al (2 at 2.44, 2 at 2.50 and 2 at 2.55 Å), 2 Fe at 2.52 Å and 2 Y at 3.25 Å", "Al1": "4 Fe at 2.50 Å, 4 Al (2 at 2.61 and 2 at 2.64 Å) and 3 Y (1 at 3.13 and 2 at 3.52 Å)", "Al2": "4 Fe (2 at 2.44 and 2 at 2.55 Å), 3 Al (1 at 2.64 and 2 at 2.75 Å) and 4 Y (1 at 3.07, 2 at 3.20 and 1 at 3.76 Å) [2 more Al at 3.72 to 3.75 Å]"}, "lowest_mixture_of_other_formulas": [{"formula": "Fe2Al", "space_group": "P-3m1", "share_of_atoms": 0.5, "formation_energy_eV_per_atom": -0.227, "structure_is_from": "Alexandria"}, {"formula": "YAl2", "space_group": "Fd-3m", "share_of_atoms": 0.5, "formation_energy_eV_per_atom": -0.581, "structure_is_from": "the Materials Project"}], "energy_above_that_mixture_meV_per_atom": 95}, "notes_on_the_results": {"notes": ["Another structure of this formula, one built by analogy with a form of YNi₂Al₃, in space group P6/mmm, lies 13 meV per atom above the crystal.", "The magnetic order is undecided, since the lowest states are too close to rank with confidence."]}, "run_times": {"relaxation_and_ground_state": ["The learned potential PET-OMat, first guess at the structure, which DFT may not use (12 atoms): 12 s on 4 vCPUs (AMD EPYC).", "r²SCAN single point, 2 runs (12 atoms): 10 s (216 k-points, light settings) and 12 s (48 k-points, spin-polarised) on 4 vCPUs.", "r²SCAN single point, 25 runs (spin-polarised): from 7 s (12 atoms, 224 k-points, light settings) to 26 s (24 atoms, 224 k-points) on 16 vCPUs (AMD EPYC), summing to 6.7 min.", "r²SCAN relaxation, 4 runs (spin-polarised): from 18 s (12 atoms, 200 k-points, 6 steps) to 50 s (24 atoms, 108 k-points, 6 steps) on 16 vCPUs (AMD EPYC), summing to 2.2 min.", "r²SCAN single point with band energies (12 atoms, 448 k-points, bands at 185 k-points, spin-polarised): 21 s on 16 vCPUs (AMD EPYC).", "Together these used 2.5 vCPU-hours."]}}